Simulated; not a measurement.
{"formula": "Y2O3", "space_group": "P-3m1", "property": "Seebeck coefficient against doping and temperature", "of": {"carriers": "holes"}, "method": {"name": "Boltzmann equation at a constant relaxation time, on r²SCAN's bands with spin–orbit coupling", "program": "The DFT code and BoltzTraP2 26.3.1"}, "notes": ["BoltzTraP2 interpolated the bands from 133 k-points that symmetry leaves distinct, and misses further points near the edges by about 1 meV.", "Each mass is that of one parabolic band with as many holes and the same conductivity or Seebeck coefficient.", "The values without an axis are for grains of all orientations side by side.", "While one sign of carrier conducts, the coefficient depends on how the relaxation time changes with energy, and not on its length. The second set of values has scattering in proportion to the density of states, which in doped crystals missed measurements by more, nearly always falling short, and sometimes had the wrong sign.", "Doping only moves the Fermi level in the static crystal's bands, which is crude at 10²¹ per cm³. Phonon drag and polarons are left out, and whether the crystal can be so doped or so heated isn't calculated.", "The remaining notes are on the crystal's structure and ground state.", "The gap in r²SCAN is typically 20 to 30% too narrow, by our tests."], "caution": "Some of these results are doubtful; see the notes after them.", "values": {"net_doping_per_cm3": [1e+18, 1e+19, 1e+20, 1e+21], "seebeck_coefficient_microvolt_per_K": {"300 K": [523, 328, 162, 95], "600 K": [690, 493, 307, 171], "900 K": [796, 598, 404, 232]}, "seebeck_coefficient_with_scattering_by_density_of_states_microvolt_per_K": {"300 K": [444, 249, 79, 1], "600 K": [559, 362, 173, 37], "900 K": [646, 448, 254, 90]}, "seebeck_coefficient_by_axis_microvolt_per_K": {"a": {"300 K": [533, 339, 177, 108], "600 K": [712, 515, 328, 182], "900 K": [807, 609, 414, 235]}, "c": {"300 K": [514, 318, 147, 73], "600 K": [662, 465, 279, 153], "900 K": [779, 581, 388, 227]}}, "conductivity_over_relaxation_time_1e18_per_ohm_m_s": {"300 K": [0.023, 0.23, 2.1, 15], "600 K": [0.017, 0.17, 1.6, 13], "900 K": [0.013, 0.13, 1.2, 11]}, "conductivity_over_relaxation_time_by_axis_1e18_per_ohm_m_s": {"a": {"300 K": [0.017, 0.16, 1.5, 14], "600 K": [0.014, 0.14, 1.3, 12], "900 K": [0.011, 0.11, 1.1, 10]}, "c": {"300 K": [0.036, 0.36, 3.1, 17], "600 K": [0.022, 0.22, 2.1, 14], "900 K": [0.015, 0.15, 1.5, 12]}}, "fermi_level_below_the_valence_band_top_eV": {"300 K": [-0.09, -0.03, 0.05, 0.17], "600 K": [-0.26, -0.14, -0.02, 0.14], "900 K": [-0.48, -0.3, -0.12, 0.08]}, "conductivity_mass_in_electron_masses": {"300 K": [1.2, 1.2, 1.4, 1.9], "600 K": [1.7, 1.7, 1.8, 2.2], "900 K": [2.2, 2.2, 2.3, 2.5]}, "seebeck_mass_in_electron_masses": {"300 K": [1.3, 1.3, 1.5, 3.4], "600 K": [2.3, 2.3, 2.5, 3.7], "900 K": [3.5, 3.5, 3.6, 4.2]}, "highest_power_factor_over_relaxation_time_1e10_W_per_m_K2_s": {"300 K": 13, "600 K": 38, "900 K": 60}, "doping_at_that_power_factor_per_cm3": {"300 K": 1e+21, "600 K": 1e+21, "900 K": 1e+21}, "seebeck_coefficient_at_that_power_factor_microvolt_per_K": {"300 K": 95, "600 K": 171, "900 K": 232}, "with_a_coefficient_of_at_least_100_microvolt_per_K": {"highest_power_factor_over_relaxation_time_1e10_W_per_m_K2_s": {"300 K": 12}, "doping_at_that_power_factor_per_cm3": {"300 K": 8e+20}, "seebeck_coefficient_at_that_power_factor_microvolt_per_K": {"300 K": 100}}, "gap_of_these_bands_eV": 4.69}, "structure": {"cell": {"a": 3.656, "c": 5.847}, "sites": [["Y", "2d", "1/3", "2/3", 0.2492], ["O", "1a", 0, 0, 0], ["O", "2d", "1/3", "2/3", 0.6467]], "relaxed_in": "r²SCAN", "starting_structure": "a calculated one from the Open Quantum Materials Database"}, "ground_state": {"method": "r²SCAN", "program": "dft", "energy_above_hull_meV_per_atom": 55, "magnetic_order": "none"}, "notes_on_the_results": {"notes": ["The bands have a gap of 4.69 eV, against a gap of 4.69 eV without spin–orbit coupling.", "Within 0.3 eV of their top, the valence bands have maxima at Γ (one valley).", "The highest power factor is sought among the dopings of 10¹⁷ to 10²¹ per cm³ that give the coefficient the carriers' own sign, and leave the Fermi level within 0.5 eV of the gap. At 300, 600 and 900 K it is still rising at one of those limits. At 300 K its coefficient is under 100 μV/K in size, so the carriers' own conduction of heat would leave a poor thermoelectric.", "The remaining notes are on the crystal's structure and ground state.", "The crystal lies 55 meV per atom above another structure of this formula, a measured one (COD 1513300) in space group Ia-3."], "on_the_method": {"known_error": "In our only tests with gaps over 1 eV in r²SCAN, on three oxides and TiCoSb, whose gaps reach 2.2 eV, it fell short of all 14 measured coefficients, typically by a third."}}, "run_times": {"this_property": ["r²SCAN+SOC single point with band energies (5 atoms, 196 k-points, bands at 80 k-points): 8 s on 4 vCPUs (AMD EPYC).", "r²SCAN+SOC single point with band energies (5 atoms, 196 k-points, bands at 93 k-points): 7 s on 16 vCPUs (AMD EPYC).", "BoltzTraP2, band interpolation and Boltzmann transport (5 atoms, 8 bands, 133 irreducible k-points): 8 s on 4 vCPUs (Intel Xeon).", "BoltzTraP2, band interpolation and search for valleys (5 atoms, 8 bands, 133 irreducible k-points): 2 s on 4 vCPUs (Intel Xeon).", "Together these used 3.1 vCPU-minutes."]}}